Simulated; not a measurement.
{"material": "amorphous SiO₂/largely crystalline HfO₂ with an oxide layer of 50% Sr and 50% Ti", "family": "dipole layers between amorphous silica and largely crystalline hafnia", "design": {"dopant": "Sr", "codopant": "Ti", "share": 50}, "added_cations_1e14_per_cm2": {"Sr": 3.63, "Ti": 3.63}, "method": "Learned potentials made this structure. NEP89 quenched the two films, and PET-MAD relaxed them, and then, with every mass set to 25 u, melted the middle of the stack at 5000 K, held it at 3200 K for 4.5 ps, cooled it to 1400 K in 9 ps and then to 100 K, and relaxed it. r²SCAN at 500 eV (PAW, Γ point, dipole correction) then relaxed it for up to 12 steps, towards 0.12 eV/Å. Atoms tagged 0 stayed where the potentials put them, and those tagged 2 moved as one body. The undoped stacks' and crystalline oxides' values were calculated beforehand in the DFT code, with the same PAW files. A threshold shift is the vacuum step of a blank, which is the same stack with a layer of HfO₂, less this stack's.", "check_against_measurements": "This method missed its check: for six elements, differences between mean shifts were 0.32 V off, where 0.25 was allowed and predicting no change gives 0.44. That supports a large change's direction, and not its size. The other quantities are unchecked. Measured with Sr alone, in other stacks: the most negative of five caps of unknown dose (Kirsch et al., Applied Physics Letters, 2008), whose shifts were 0.25 to 0.6 V in size (Sivasubramani et al., VLSI Symposium 2007). Measured with Ti alone, in other stacks: about +0.25 V for 1 nm of its oxide (Maeng et al., Applied Physics Letters 96, 082905, 2010).", "limits": "There is no silicon channel, gate metal or fixed charge, and the layer was put at the interface by hand. The potentials have no explicit long-range electrostatics. PET-MAD's energies favour large dipoles more than r²SCAN's do, so it probably exaggerates differences between layers. The slab's free faces can set its gap. The melt's height is fixed by an assumed volume for each oxide, which the added thickness mostly repeats.", "note": "This is one small glass. Its step scatters from glass to glass by 0.6 to 1.2 V, depending on the layer, so only the mean of many is a prediction. A state's shares are as the DFT code divides it among the atoms, and another division would give other shares.", "zero_of_the_shifts": "The blank only adds HfO₂ to HfO₂, which should shift nothing, yet its vacuum step lies 0.26 ± 0.05 V from that of the stack with no layer, for an unknown cause. So the zero of these shifts is unsure by about that much, and those from the blank were mostly more negative than the measured ones.", "threshold_shift_of_all_cells_V": {"mean": -0.597, "standard_error": 0.075, "cells": 128, "mean_from_the_stack_with_no_layer": -0.332}, "r2SCAN": {"vacuum_step_hafnia_less_silica_eV": -0.907, "slab_gap_eV": 2.629, "highest_filled_state_shares": {"O": 0.94, "Si": 0.05, "Hf": 0.0, "Ti": 0.0, "Sr": 0.01}, "lowest_empty_state_shares": {"O": 0.21, "Si": 0.01, "Hf": 0.01, "Ti": 0.77, "Sr": 0.0}, "threshold_shift_V": -0.061, "largest_force_left_eV_per_angstrom": 0.883, "dopants": {"Sr": {"effective_coordination_number": 5.38, "oxygen_bond_angstrom": 2.508, "share_of_its_oxygens_on_Si": 0.6, "share_of_its_oxygens_on_Hf": 0.3}, "Ti": {"effective_coordination_number": 3.98, "oxygen_bond_angstrom": 1.855, "share_of_its_oxygens_on_Si": 0.4, "share_of_its_oxygens_on_Hf": 0.33}}, "Si_O_Si_bridges": 42, "oxygens_on_one_Si": 12, "O_O_bonds": 0}, "structure_from_the_learned_potentials": {"cell_angstrom": [10.5, 10.5, 29.0], "elements": "O O O Si O O Si O O Si Si Si O O Si Si O Si O Si O Si Si Si O O Si O Si O O O Si Si O O Si O O Si O O Si O O O O O O O O O O Si O Si Si O O Si O O O O O O O O Si O O O O Hf Hf O O O O O O O O Hf Hf O O Hf O O O Hf O O O O Hf Hf O O O O Hf O Hf O O O Hf O Hf Hf O O O O O Hf Hf Hf O O O Hf Hf O O Hf O Hf O O O Hf O Hf O O O O Hf O Hf O O Ti Sr Ti O O Sr O O Sr Ti O O O Ti O Sr O O O", "tags": "01101111001111000100001000001101110101111011110100001100111001111000101021211221222121121211111111222211122221221211122112212211122222112112221111111111111111111111", "positions_angstrom": [[9.99, 1.163, 5.374], [6.614, 1.389, 10.691], [3.644, 0.898, 11.511], [6.334, 0.602, 7.164], [10.142, 8.447, 9.356], [7.494, 6.249, 9.996], [9.588, 3.637, 11.878], [0.044, 9.128, 11.846], [8.33, 4.993, 7.867], [7.31, 4.896, 9.131], [0.206, 1.981, 9.389], [4.526, 8.457, 9.967], [8.207, 9.763, 10.731], [1.257, 1.229, 12.594], [10.016, 8.405, 7.755], [2.273, 7.023, 6.984], [2.165, 5.665, 6.086], [7.782, 6.211, 11.6], [5.89, 4.426, 8.451], [10.462, 2.546, 6.164], [2.137, 4.033, 8.156], [7.879, 7.685, 5.941], [3.012, 4.613, 11.509], [8.198, 4.75, 6.25], [9.816, 9.944, 7.254], [5.176, 10.099, 6.612], [4.969, 8.501, 6.834], [7.59, 0.715, 6.146], [6.952, 2.74, 11.462], [7.396, 3.786, 10.309], [8.616, 7.689, 7.379], [5.734, 3.031, 12.506], [0.649, 2.088, 13.914], [9.812, 9.571, 10.508], [2.608, 6.528, 8.51], [10.038, 3.137, 10.385], [9.007, 10.452, 5.929], [2.787, 3.189, 12.186], [3.855, 4.569, 10.106], [6.871, 10.395, 10.134], [4.894, 0.381, 16.651], [3.49, 7.952, 6.39], [4.998, 6.474, 12.309], [6.421, 5.655, 12.411], [10.187, 0.538, 9.844], [7.348, 2.1, 16.206], [8.546, 9.016, 5.177], [9.808, 1.441, 14.505], [6.987, 0.029, 8.529], [0.841, 7.789, 7.034], [8.214, 6.169, 5.407], [1.482, 3.083, 5.803], [3.042, 8.854, 10.232], [4.958, 9.264, 16.892], [6.249, 7.796, 6.096], [5.566, 3.624, 7.052], [2.542, 5.128, 9.276], [3.718, 5.512, 12.629], [1.76, 1.994, 9.96], [2.477, 4.132, 6.571], [10.492, 2.224, 7.746], [8.297, 2.77, 12.402], [4.897, 7.101, 10.854], [5.625, 9.506, 10.593], [0.178, 3.488, 13.094], [5.664, 2.043, 7.364], [4.088, 3.887, 6.424], [4.992, 8.235, 8.423], [2.313, 1.808, 11.464], [6.736, 4.058, 6.003], [1.675, 5.203, 10.71], [9.41, 3.754, 5.82], [3.516, 0.413, 21.809], [8.999, 0.225, 19.723], [2.103, 5.67, 22.294], [2.239, 5.638, 20.146], [2.629, 1.088, 17.69], [8.724, 2.171, 23.773], [8.726, 9.167, 23.774], [2.498, 4.144, 17.958], [0.988, 0.42, 22.008], [6.239, 3.921, 22.009], [0.666, 9.171, 23.82], [6.391, 5.433, 18.531], [10.02, 0.419, 23.401], [10.426, 4.002, 18.092], [7.877, 0.392, 18.059], [2.104, 9.169, 22.294], [4.374, 2.96, 15.696], [8.725, 5.671, 23.776], [1.728, 2.198, 15.132], [9.018, 3.871, 19.719], [5.056, 3.631, 18.421], [7.358, 7.181, 18.306], [10.063, 5.776, 19.948], [3.666, 0.667, 14.227], [3.403, 7.543, 19.542], [6.616, 2.007, 18.217], [8.767, 7.414, 21.816], [3.474, 9.167, 23.767], [8.768, 0.415, 21.817], [0.665, 2.17, 23.822], [0.824, 5.828, 18.399], [5.604, 5.378, 16.58], [1.019, 2.309, 18.295], [6.24, 0.422, 22.008], [3.514, 3.917, 21.81], [0.986, 3.92, 22.006], [4.767, 7.42, 23.395], [10.352, 1.068, 17.354], [7.356, 9.171, 22.301], [2.102, 2.171, 22.293], [10.077, 9.111, 19.496], [5.913, 2.17, 23.822], [7.552, 5.5, 20.223], [9.862, 7.043, 17.662], [10.211, 2.064, 19.822], [4.767, 0.419, 23.394], [10.02, 3.919, 23.4], [8.853, 0.769, 16.129], [2.486, 2.243, 20.019], [0.989, 7.419, 22.008], [6.24, 7.421, 22.01], [3.572, 4.093, 19.728], [4.767, 3.919, 23.395], [5.914, 5.669, 23.823], [7.664, 9.178, 20.26], [8.246, 7.704, 16.528], [8.819, 9.341, 15.518], [7.354, 2.171, 22.3], [3.472, 2.168, 23.764], [3.474, 5.671, 23.765], [0.667, 5.668, 23.82], [10.019, 7.419, 23.4], [7.672, 3.893, 18.172], [8.869, 7.532, 19.706], [3.516, 7.415, 21.809], [4.476, 9.025, 18.482], [8.24, 6.447, 15.096], [8.764, 3.918, 21.817], [7.355, 5.67, 22.302], [5.914, 9.172, 23.822], [3.506, 0.393, 19.458], [1.927, 7.671, 14.038], [3.074, 5.564, 15.598], [4.815, 1.391, 12.919], [7.057, 4.145, 14.797], [4.02, 4.461, 16.654], [6.343, 8.63, 16.355], [9.095, 5.218, 11.945], [2.344, 9.384, 12.36], [4.824, 7.512, 13.555], [2.497, 9.232, 20.19], [10.139, 7.192, 13.42], [3.378, 7.223, 14.853], [3.781, 8.565, 15.987], [5.239, 1.142, 19.393], [2.283, 7.134, 18.045], [3.409, 1.398, 15.842], [6.15, 0.435, 13.203], [6.885, 8.861, 13.816], [4.716, 5.911, 19.547], [8.121, 7.587, 12.257], [7.64, 2.203, 20.08]]}, "structure_after_r2SCAN": {"cell_angstrom": [10.5, 10.5, 29.0], "elements": "O O O Si O O Si O O Si Si Si O O Si Si O Si O Si O Si Si Si O O Si O Si O O O Si Si O O Si O O Si O O Si O O O O O O O O O O Si O Si Si O O Si O O O O O O O O Si O O O O Hf Hf O O O O O O O O Hf Hf O O Hf O O O Hf O O O O Hf Hf O O O O Hf O Hf O O O Hf O Hf Hf O O O O O Hf Hf Hf O O O Hf Hf O O Hf O Hf O O O Hf O Hf O O O O Hf O Hf O O Ti Sr Ti O O Sr O O Sr Ti O O O Ti O Sr O O O", "tags": "01101111001111000100001000001101110101111011110100001100111001111000101021211221222121121211111111222211122221221211122112212211122222112112221111111111111111111111", "positions_angstrom": [[9.99, 1.163, 5.374], [6.624, 1.369, 10.671], [3.788, 1.056, 11.661], [6.334, 0.602, 7.164], [10.128, 8.426, 9.355], [7.464, 6.253, 9.968], [9.61, 3.619, 11.81], [0.204, 9.161, 11.788], [8.33, 4.993, 7.867], [7.31, 4.896, 9.131], [0.309, 1.971, 9.362], [4.591, 8.495, 9.966], [8.322, 9.889, 10.772], [1.308, 1.243, 12.52], [10.016, 8.405, 7.755], [2.273, 7.023, 6.984], [2.165, 5.665, 6.086], [7.838, 6.232, 11.552], [5.89, 4.426, 8.451], [10.462, 2.546, 6.164], [2.137, 4.033, 8.156], [7.879, 7.685, 5.941], [3.039, 4.651, 11.491], [8.198, 4.75, 6.25], [9.816, 9.944, 7.254], [5.176, 10.099, 6.612], [4.969, 8.501, 6.834], [7.59, 0.715, 6.146], [6.949, 2.739, 11.388], [7.469, 3.742, 10.235], [8.616, 7.689, 7.379], [5.722, 3.172, 12.339], [0.656, 2.068, 13.812], [9.916, 9.593, 10.488], [2.608, 6.528, 8.51], [10.113, 3.104, 10.353], [9.007, 10.452, 5.929], [2.742, 3.262, 12.203], [3.854, 4.541, 10.08], [6.951, 10.403, 10.124], [5.049, 0.435, 16.703], [3.49, 7.952, 6.39], [5.03, 6.511, 12.294], [6.481, 5.751, 12.384], [10.326, 0.512, 9.777], [7.353, 1.886, 15.788], [8.546, 9.016, 5.177], [9.814, 1.402, 14.337], [6.987, 0.029, 8.529], [0.841, 7.789, 7.034], [8.214, 6.169, 5.407], [1.482, 3.083, 5.803], [3.159, 9.051, 10.2], [5.261, 9.27, 16.671], [6.249, 7.796, 6.096], [5.566, 3.624, 7.052], [2.544, 5.13, 9.27], [3.785, 5.518, 12.596], [1.869, 1.999, 9.936], [2.477, 4.132, 6.571], [10.492, 2.224, 7.746], [8.303, 2.758, 12.329], [4.843, 7.106, 10.825], [5.796, 9.413, 10.655], [0.166, 3.489, 13.061], [5.664, 2.043, 7.364], [4.088, 3.887, 6.424], [4.992, 8.235, 8.423], [2.412, 1.853, 11.452], [6.736, 4.058, 6.003], [1.704, 5.274, 10.714], [9.41, 3.754, 5.82], [3.592, 0.163, 21.2], [9.092, 0.051, 19.114], [2.179, 5.42, 21.685], [2.394, 5.312, 19.514], [2.54, 0.656, 17.294], [8.8, 1.921, 23.164], [8.802, 8.917, 23.166], [2.662, 3.76, 17.37], [1.064, 0.17, 21.4], [6.315, 3.671, 21.4], [0.742, 8.921, 23.212], [6.486, 5.272, 17.901], [10.096, 0.169, 22.792], [10.534, 3.783, 17.492], [7.73, 0.139, 17.611], [2.18, 8.92, 21.685], [4.415, 2.672, 14.894], [8.801, 5.421, 23.167], [1.695, 2.122, 15.086], [9.096, 3.694, 19.124], [5.175, 3.544, 17.555], [7.48, 6.991, 17.701], [10.195, 5.546, 19.351], [3.574, 0.307, 14.198], [3.576, 7.275, 19.018], [6.578, 1.848, 17.743], [8.843, 7.164, 21.207], [3.55, 8.918, 23.158], [8.844, 0.165, 21.209], [0.742, 1.921, 23.213], [1.007, 5.565, 17.839], [5.638, 5.299, 15.895], [1.03, 2.044, 17.785], [6.316, 0.172, 21.399], [3.59, 3.667, 21.202], [1.062, 3.67, 21.397], [4.843, 7.17, 22.786], [10.212, 0.682, 17.131], [7.432, 8.921, 21.692], [2.178, 1.921, 21.684], [10.177, 8.921, 18.958], [5.99, 1.92, 23.213], [7.637, 5.284, 19.603], [10.059, 6.88, 17.122], [10.248, 1.933, 19.326], [4.843, 0.169, 22.785], [10.096, 3.669, 22.791], [8.784, 0.494, 15.772], [2.392, 1.989, 19.469], [1.065, 7.169, 21.399], [6.317, 7.171, 21.401], [3.776, 3.657, 19.095], [4.843, 3.67, 22.786], [5.99, 5.419, 23.214], [7.756, 8.924, 19.656], [8.449, 7.551, 16.02], [9.002, 9.14, 14.92], [7.43, 1.921, 21.691], [3.548, 1.918, 23.155], [3.55, 5.421, 23.156], [0.743, 5.419, 23.211], [10.096, 7.169, 22.791], [7.744, 3.716, 17.562], [9.005, 7.339, 19.136], [3.592, 7.166, 21.2], [4.832, 8.908, 18.262], [8.478, 6.19, 14.73], [8.841, 3.668, 21.209], [7.431, 5.421, 21.693], [5.99, 8.922, 23.213], [3.633, 0.187, 18.995], [2.028, 7.741, 14.065], [3.025, 5.416, 15.241], [4.788, 1.725, 13.191], [7.444, 3.979, 14.54], [4.139, 4.235, 15.977], [6.594, 8.754, 15.924], [9.118, 5.19, 11.841], [2.508, 9.427, 12.371], [4.832, 7.59, 13.487], [2.598, 8.961, 19.595], [10.317, 7.217, 13.217], [3.432, 7.22, 14.882], [4.003, 8.642, 15.862], [4.947, 1.749, 19.164], [2.525, 6.874, 17.443], [3.359, 1.195, 15.636], [6.151, 0.793, 13.412], [6.885, 9.068, 13.318], [4.852, 5.602, 18.999], [8.286, 7.623, 12.095], [7.7, 1.995, 19.493]]}, "run_times": ["melt and quench of 2 cells with the learned potential PET-MAD, 64 runs (164 atoms): 2,207 to 5,026 s each on 4 vCPUs (AMD EPYC, Intel Xeon).", "r²SCAN relaxation, 128 runs (164 atoms): 118 to 1,129 s each on 16 vCPUs (AMD EPYC, Intel Xeon).", "HSE06 single point, 4 runs (164 atoms): 443 to 894 s each on 16 vCPUs (AMD EPYC, Intel Xeon)."]}